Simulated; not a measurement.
{"material": "amorphous As₂₄Te₇₆", "family": "infrared chalcogenide glasses", "design": {"base": "Te", "second": "As", "second_percent": 24, "third": null, "third_percent": 0, "fourth": null, "fourth_percent": 0}, "nominal_atomic_percent": {"As": 24.0, "Te": 76.0}, "method": "A learned potential (a NEP) made 4 melts of about 100 atoms at 1400 K. The DFT code then cooled them on r²SCAN+rVV10's own forces, from 1200 to 300 K at 14 K/ps under 0.3 GPa, at Γ, with large-core PAW datasets, a cutoff of 300 eV, a smearing of 0.15 eV, steps of 12 fs and a loose convergence of the electrons. It then relaxed the atoms and the volume at 0 K, with its usual datasets. The load was chosen to bring six trial glasses near their measured densities when a learned potential cooled them. So fast a quench leaves more disorder than a real glass has, and the composition may really crystallise or unmix. The DFT code calculated the cells in r²SCAN+rVV10 at Γ, without spin. A cell counts as relaxed if no force is over 0.15 eV/Å. A learned potential proposes how the ions follow a strain or a field, and directions in which it slides are pinned. That can leave one cell's modulus a fifth too high. The moduli are Voigt's averages, an upper bound. Neighbours are counted within 0.4 Å of the sum of their covalent radii but not across four-membered rings, and their means are over the atoms. The mean bond length averages each kind of bond's median. The formation energy is from the elements' crystals, in the same build and at the same cutoff but on their own k-meshes, with no correction. The electrons' responses are plain r²SCAN's. ε∞ and the Born charges are by perturbation theory, on a shifted 2×2×2 mesh. The spectrum is the DFT code's, of independent electrons on a 2×2×2 mesh, with the empty bands raised by HSE06's shift. Tauc's line is fitted where α is 100,000 to 400,000 per cm. The index is at 1550 nm, from that spectrum alone. The index leaves out the defects' absorption, below the Tauc gap or under 0.25 eV in r²SCAN. From that cut up to the foot of the range of Tauc's fit, or to 0.2 eV above the cut if that is higher, ε₂ is capped by a curve of Tauc's form, (1 − cut/E)², which is scaled to meet the spectrum there, so that ε₂ falls to zero with no step. That shape is a choice. The index's standard error holds the cut and the cap still. A nearly gapless cell's index can be a fifth from the others'. In plain r²SCAN the mean gap of the cells is 0.69 eV at Γ, but 0.55 eV on the spectrum's mesh, so a gap at Γ can overstate a cell's band gap.", "check_against_measurements": "None of these values has been checked against measurements.", "density_g_per_cm3": {"mean": 5.385, "standard_error": 0.042, "cells": 4}, "youngs_modulus_gpa": null, "refractive_index": {"mean": 4.102, "standard_error": 0.113, "cells": 4}, "static_dielectric_constant": {"mean": 24.158, "standard_error": 2.691, "cells": 4}, "tauc_gap_ev": {"mean": 0.815, "standard_error": 0.041, "cells": 4}, "mean_coordination": {"mean": 2.325, "standard_error": 0.024, "cells": 4}, "mean_bond_length_angstrom": {"mean": 2.703, "standard_error": 0.009, "cells": 4}, "formation_energy_ev_per_atom": {"mean": 0.113, "standard_error": 0.002, "cells": 4}, "reuss_lower_bound_on_youngs_modulus_gpa": null, "neighbours": {"As": {"As": {"number": 0.708, "median_distance_angstrom": 2.49}, "Te": {"number": 2.323, "median_distance_angstrom": 2.646}}, "Te": {"As": {"number": 0.734, "median_distance_angstrom": 2.646}, "Te": {"number": 1.368, "median_distance_angstrom": 2.8}}}, "spectrum": {"note": "Near and below the gap it includes the defect states that so fast a quench leaves. There one cell's transition can dominate, and so coarse a mesh can exaggerate it.", "photon_energy_ev": [0.3, 0.8, 1.3, 1.8, 2.3, 2.8, 3.3, 3.8], "epsilon_2": [0.0, 0.439, 6.427, 13.386, 16.671, 16.942, 14.701, 12.112]}, "each_cells_hse06_gap_between_levels_at_gamma_ev": [1.045, 0.847, 1.054, 1.027], "hse06_shift_of_the_spectrum_ev": 0.343, "each_cells_refractive_index": [4.263, 4.033, 3.801, 4.292], "notes_on_the_results": {"why_null": "Values of youngs_modulus_gpa and reuss_lower_bound_on_youngs_modulus_gpa that aren't known to be sound are left out.", "remarks": ["HSE06's highest filled and lowest empty levels at Γ may be a defect's.", "HSE06's shift is how much further apart it puts the six levels on each side of the gap, on average, than r²SCAN does.", "Tauc's line is fitted to the cells' mean r²SCAN spectrum of independent electrons, raised by HSE06's shift, where α is 100,000 to 400,000 cm⁻¹.", "The cells that have a spectrum have a mean density of 5.385 g/cm³.", "The index depends on the place and the shape of its cut. With a linear ramp from 0.2 eV below the cut to 0.2 eV above it, in place of the cap, it would be 4.106."]}, "run_times": ["melt and quench on a learned NEP in LAMMPS, and an anneal on PET-MAD-S 1.6, of which only 4 hot melts are used here, 6 runs (100 atoms): 1,026 to 1,107 s each on 4 vCPUs (AMD EPYC).", "r²SCAN+rVV10 dynamics in the DFT code, for one of a quench's four stages, 16 runs (100 atoms): 150 to 212 s each on one H200.", "r²SCAN+rVV10 relaxation, 4 runs (100 atoms): 163 to 483 s each on 8 vCPUs (AMD EPYC).", "r²SCAN optical spectrum and HSE06 levels in the DFT code, 4 runs (100 atoms): 212 to 269 s each on 16 vCPUs (AMD EPYC, Intel Xeon).", "r²SCAN+rVV10 elastic constants in the DFT code, with the ions' moves proposed by the learned potential PET-MAD-S 1.6, 4 runs (100 atoms): 321 to 893 s each on 16 vCPUs (AMD EPYC, Intel Xeon).", "r²SCAN response to a field in the DFT code, 4 runs (100 atoms): 413 to 1,176 s each on 16 vCPUs (AMD EPYC, Intel Xeon).", "r²SCAN+rVV10 force constants in the DFT code, along moves proposed by the learned potential PET-MAD-S 1.6, 4 runs (100 atoms): 145 to 242 s each on 16 vCPUs (Intel Xeon)."]}